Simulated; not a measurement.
{"formula": "GeSb2Te4", "space_group": "R3m", "property": "pair of antisites", "of": {"defect": "Ge and Sb on each other's sites", "charge": 0}, "method": {"name": "r²SCAN+rVV10 supercell, relaxed in a fixed cell", "program": "dft", "known_error": "It wasn't checked against measurement; in seven tests a larger cell changed it by up to 0.34 eV, and may change it by more where the two atoms aren't neighbours or leave their sites."}, "notes": ["Two nearby atoms of unlike elements, from among Ge, Sb and Te, were exchanged in a supercell of 63 atoms that repeats every 12.7 Å, and all atoms were relaxed in the fixed cell.", "Only the neutral defect was calculated, though in a crystal with a gap a charged one may cost less.", "An element's sites are numbered in the order in which the structure lists them.", "The values leave out spin–orbit coupling.", "The remaining notes are on the crystal's structure and ground state.", "Without spin–orbit coupling, a narrow gap in r²SCAN+rVV10 of a compound of Sb, Te, Hg or Tl can be too wide as well as too narrow.", "With spin–orbit coupling a gap in r²SCAN+rVV10 is usually too narrow, so it needn't be nearer the real one than the gap without."], "caution": "The crystal's structure or ground state is in some doubt; see the notes after the results.", "structure": {"cell": {"a": 4.223, "c": 42.779}, "sites": [["Ge", "3a", 0, 0, 0], ["Sb", "3a", 0, 0, 0.2422], ["Sb", "3a", 0, 0, 0.4816], ["Te", "3a", 0, 0, 0.1081], ["Te", "3a", 0, 0, 0.3663], ["Te", "3a", 0, 0, 0.6164], ["Te", "3a", 0, 0, 0.8624]], "relaxed_in": "r²SCAN+rVV10", "starting_structure": "a calculated one from the Materials Project"}, "values": {"energy_to_exchange_two_nearby_atoms_eV": -0.11}, "ground_state": {"method": "r²SCAN+rVV10", "program": "dft", "energy_above_hull_meV_per_atom": 17, "magnetic_order": "none"}, "notes_on_the_results": {"notes": ["The cheapest pair is Ge–Sb1 (4.60 Å), whose exchange takes −0.11 eV. Since that is below zero, the crystal is lower with some atoms exchanged than in this order.", "The mean distance to the atoms that were nearest to each site goes from 2.82 to 2.91 Å with Sb on Ge's site (3 Te) and from 3.07 to 3.00 Å with Ge on Sb1's site (6 Te, which end at 2.90 to 3.09 Å).", "The crystal's gap in r²SCAN+rVV10 is 0.27 eV, and the swap leaves no level deep in it, and no free electrons or holes.", "A learned potential (PET-OMat) gave DFT its first guesses, and found no other low minimum by pushing the atoms around this pair, leaving aside any in which it goes back. Also relaxed: Ge–Sb2 (6.80 Å), 0.04 eV higher. Further pairs were relaxed only with that potential, which puts Sb1–Te3 (3.00 Å), Sb2–Te1 (2.98 Å), Sb1–Te1 (5.74 Å) and 9 more higher, though it can misrank them.", "The remaining notes are on the crystal's structure and ground state.", "The crystal's relaxation moved far from the starting structure.", "Another structure of this formula, one from Alexandria in space group R-3m, lies 9 meV per atom below the crystal."]}, "run_times": {"this_property": ["The learned potential PET-OMat, relaxations of a supercell with an antisite pair (63 atoms, 14 defect positions): 27 s on 16 vCPUs (AMD EPYC).", "r²SCAN+rVV10 relaxation in a fixed cell, 3 runs (63 atoms, 9 k-points, 5 steps): 87 s to 1.9 min each on 16 vCPUs (AMD EPYC), summing to 4.9 min.", "r²SCAN+rVV10 single point, 8 runs: from 13 s (7 atoms, 216 k-points) to 4.1 min (63 atoms, 9 k-points, spin-polarised) on 16 vCPUs (AMD EPYC), summing to 18 min.", "r²SCAN+rVV10 single point (7 atoms, 81 k-points): 13 s on 4 vCPUs (AMD EPYC).", "Together these used 6.1 vCPU-hours.", "Its runs, timed or not, include those on the perfect crystal."]}}